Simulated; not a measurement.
{"formula": "SrGeO3", "space_group": "P-1", "property": "point defect", "of": {"defect": "interstitial Sr"}, "method": {"name": "r²SCAN supercell at one k-point, searched from several starting structures in PBEsol, corrected for its size, and set against HSE06's band edges", "program": "VASP 6.6.1, with our DFT code for the band edges and the permittivity, and pydefect 0.10.1 for the correction"}, "notes": ["Charges from +2 to 0 were calculated, in a supercell of 120 atoms whose images lie 11.7 Å apart. There, at one mean-value k-point, away from Γ, VASP relaxed six defect structures with PBEsol, and then, with r²SCAN, the best at each charge that the defect held. A relaxation stops, often at its first step in the second functional, once it is predicted to gain under 4 meV more in the first or 8 meV in the second, and that gain is counted. One that runs out of steps may have up to 50 meV left. The size correction (after Kumagai and Oba) uses a static permittivity of 8.2 to 10.4 by axis.", "Only its likeliest places were calculated, so a lower one may have been missed. Only the nearest neighbours are listed, so longer bonds may be left out. HSE06 often makes so wide a gap too narrow, by a few tenths of an eV or, in the widest, by over 2 eV, so levels may lie further from one edge or both than is given, and one just inside the true gap may be missed. The edges' error also passes into the formation energies of charged states, and of those with a shallow or localised carrier.", "The remaining notes are on the crystal's structure and ground state.", "The gap in r²SCAN is typically 20 to 30% too narrow, by our tests."], "caution": "Some of these results are doubtful; see the notes after them.", "values": {"host_band_gap_eV": 5.25, "stable_charges": [2, 1], "further_charges_may_be_stable": true, "transition_levels": [{"charges": "+2/+1", "above_valence_band_eV": null, "below_conduction_band_eV": null}], "formation_energy_with_fermi_level_at_valence_band_top_eV": {"+2": -3.23, "+1": null}, "formation_energy_with_fermi_level_in_mid_gap_eV": 2.02, "growth_for_these_energies": {"favours_the_defect": "most", "chemical_potentials_from_elements_at_0_K_eV": {"Sr": -3.62}, "in_equilibrium_with": ["elemental Ge", "solid Sr₂GeO₄ from the Materials Project"]}, "opposite_growth": {"chemical_potentials_from_elements_at_0_K_eV": {"Sr": -6.02}, "in_equilibrium_with": ["O₂ gas at 1000 K and 1 bar", "solid SrGe₄O₉ from the Materials Project"], "adds_to_formation_energy_eV": 2.41}, "unpaired_electrons": {"+2": 0, "+1": 1}}, "structure": {"cell": {"a": 8.664, "b": 9.956, "c": 11.178, "alpha": 73.93, "beta": 89.95, "gamma": 77.87}, "sites": [["Sr", "2i", 0.0681, 0.1484, 0.1562], ["Sr", "2i", 0.1011, 0.1488, 0.5155], ["Sr", "2i", 0.2483, 0.4979, 0.0105], ["Sr", "2i", 0.2486, 0.5023, 0.5087], ["Sr", "2i", 0.4153, 0.8501, 0.3371], ["Sr", "2i", 0.4237, 0.8425, 0.9858], ["Ge", "2i", 0.0032, 0.4952, 0.7507], ["Ge", "2i", 0.1056, 0.7909, 0.2165], ["Ge", "2i", 0.2406, 0.2034, 0.861], ["Ge", "2i", 0.2546, 0.7949, 0.7108], ["Ge", "2i", 0.4, 0.2037, 0.359], ["Ge", "2i", 0.4972, 0.5068, 0.7487], ["O", "2i", 0.0037, 0.5866, 0.86], ["O", "2i", 0.0426, 0.4141, 0.4035], ["O", "2i", 0.0774, 0.8963, 0.635], ["O", "2i", 0.0903, 0.1094, 0.8434], ["O", "2i", 0.1234, 0.6265, 0.178], ["O", "2i", 0.1308, 0.7631, 0.3757], ["O", "2i", 0.1849, 0.3684, 0.7403], ["O", "2i", 0.2308, 0.8965, 0.1409], ["O", "2i", 0.2436, 0.76, 0.8708], ["O", "2i", 0.2507, 0.2393, 0.0035], ["O", "2i", 0.2732, 0.1024, 0.3294], ["O", "2i", 0.3148, 0.6288, 0.6745], ["O", "2i", 0.3675, 0.2398, 0.5009], ["O", "2i", 0.3836, 0.3672, 0.2382], ["O", "2i", 0.4015, 0.8937, 0.6467], ["O", "2i", 0.42, 0.0971, 0.8444], ["O", "2i", 0.4539, 0.5865, 0.3588], ["O", "2i", 0.4949, 0.4154, 0.903]], "relaxed_in": "r²SCAN", "starting_structure": "a measured one from the Crystallography Open Database"}, "ground_state": {"method": "r²SCAN", "program": "our DFT code", "energy_above_hull_meV_per_atom": 0, "magnetic_order": "none"}, "notes_on_the_results": {"notes": ["Aligned by the mean electrostatic potential, HSE06's valence-band top lies 0.80 eV below r²SCAN's, and its conduction-band bottom 0.31 eV above r²SCAN's, whose gap is 4.14 eV with the supercell's settings. Unless it is said below, a deep level stays put while those edges move, so its depth changes by that edge's shift.", "It isn't known whether the defect can turn negative.", "At a charge of +2, it has 6 O at 2.33 to 2.71 Å, and one Sr atom has moved 0.9 Å away from it. At a charge of +1 the defect has the localised electron. 36% of its orbital is on one Ge, with 50% in all on three O nearby. The Ge's 4 bonds to O, of 1.71 to 1.82 Å, lengthen by between 0.06 and 0.28 Å. The Ge moves 0.29 Å relative to those neighbours.", "From its element at 0 K, whatever else that would form, it costs 3.62 eV less.", "The following capture's numbers are only for information, and aren't settled, since the energy of one of its two charges isn't. At a charge of +1 the defect can capture a hole from the valence-band top, which frees 3.82 eV. The atoms then move, by 5.0 amu^½ Å in mass-weighted distance, and give 2.22 eV to phonons, so the emission peaks at 1.60 eV. Of that relaxation, 0.30 eV is the correction for the cell's size, mostly for the ions' polarisation beyond it. The motion and its forces are only those within the cell. By the forces that set off that motion, the phonons' mean energy is 50 meV, and so the Huang–Rhys factor is 45. That makes the band 0.78 eV wide at half its height in the cold, and 0.91 eV at 300 K. The two states' parabolas cross 0.29 eV up, which is the classical barrier to capture without light. Any error in HSE06's gap passes into these energies.", "At a charge of +1 the electron is loosely trapped. In our tests such ones came out up to 1.1 eV deeper than in HSE06, so that charge's energy and levels aren't settled. Whether a charge more negative than +1 is stable isn't known, since that turns on an energy that this method can't give.", "These numbers aren't settled, and are only for information. With the Fermi level at the valence-band top, the formation energy came out at 0.59 eV at a charge of +1 and 5.77 eV or less at 0. A bound isn't a run's energy, but that of the next charge with a weakly bound carrier added. A localised carrier's energy is from an orbital of the distorted cell without it, and moves with its band edge from r²SCAN to HSE06. Counted from the valence-band top, the runs put the level (+2/+1) at 3.81 eV.", "O₂ is taken as no richer than at 1000 K and 1 bar, and all else is at 0 K. With the Fermi level less than 1.61 eV above the valence-band top its energy is below zero, so it would form until it had pushed the Fermi level back."], "on_the_method": {"known_error": "This sort of defect wasn't checked systematically, but donors' levels deeper than 0.1 eV were 0.4 eV from measured ones on average, and anion vacancies' 0.6 eV; formation energies were 0.5 eV off for Schottky and Frenkel pairs, nearly all in halides, and a like calculation of neutral oxygen vacancies was 0.8 eV off."}}, "run_times": {"this_property": ["Our DFT code, r²SCAN single point (60 atoms, 12 k-points): 23 s on 4 vCPUs (Intel Xeon 6975P-C).", "Our DFT code, HSE06 single point with band energies (60 atoms, 8 k-points, bands at 1 k-point): 7.6 min on 32 vCPUs (Intel Xeon).", "Our DFT code, r²SCAN single point with band energies (60 atoms, 24 k-points, bands at 4 k-points): 90 s on 4 vCPUs (Intel Xeon 6975P-C).", "Our DFT code, r²SCAN DFPT Γ-point phonons, permittivity and Born charges with their ground state (60 atoms, 12 k-points, further k-points of its own for the field's response): 6.8 min on 16 vCPUs (AMD EPYC).", "pydefect, finite-size charge corrections, 10 runs: 2 to 4 s each on 4 vCPUs, summing to 26 s.", "Its runs, timed or not, include those on the perfect crystal, and any on an element, but not those behind its hull of competing phases."]}}